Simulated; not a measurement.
{"material": "amorphous As₃₀Se₃₉Te₃₁", "family": "selector and phase-change alloys", "design": {"base": "Se", "second": "Te", "second_percent": 31, "third": "As", "third_percent": 30, "fourth": null, "fourth_percent": 0}, "nominal_atomic_percent": {"As": 30.0, "Se": 39.0, "Te": 31.0}, "method": "A learned potential (a NEP) cooled 6 melts of about 100 atoms (starting temperature 1200 K) at 0.7 K/ps, under 0.3 GPa, and another, PET-MAD, annealed them. r²SCAN+rVV10 then relaxed each glass's atoms and volume at 0 K. The melts were cooled under a load, which was chosen to bring six trial glasses near their measured densities. So fast a quench leaves more disorder than a real glass has, and the composition may really crystallise or unmix. VASP then calculated the cells in r²SCAN+rVV10 at one k-point, without spin. A cell counts as relaxed if no force is over 0.15 eV/Å. A learned potential proposes how the ions follow a strain or a field, and directions in which it slides are pinned. That can leave one cell's modulus a fifth too high. The moduli are Voigt's averages, an upper bound. Neighbours are counted within 0.4 Å of the sum of their covalent radii but not across four-membered rings, and their means are over the atoms. The mean bond length averages each kind of bond's median. The formation energy is from the elements' crystals and molecules, whose runs had their own cutoff and k-meshes, with no correction. The electrons' responses are plain r²SCAN's. The spectrum is of independent electrons on a finer mesh, with the empty bands raised by HSE06's shift. Tauc's line is fitted where α is 100,000 to 400,000 per cm. The index is at 1550 nm, from that spectrum alone. The index leaves out the defects' absorption, below the Tauc gap or under 0.25 eV in r²SCAN. A nearly gapless cell's index can be a fifth from the others'.", "check_against_measurements": {"summary": "Against measurements on chalcogenide films and glasses, this method's mean error, and its root-mean-square error in a change, were: density 3% low and 4% (32 cases, and 1 with no value); Young's modulus 14% low and 20% (32 cases); index 7% high and 11% (18 cases); dielectric constant κ 4% high and 24% (8 cases, and 2 with no value); Tauc gap 22% low and 29% (27 cases). Over amorphous materials of all sorts, they were 1% high and 2% for 50 bond lengths, and 1% high and 13% for 53 coordination numbers. Between like materials the Tauc gap did no better than predicting no change. There were too few cases to judge dielectric constant κ. No formation energy or thermal conductivity was compared.", "properties": {"density": {"bar": "met", "least_change_taken_as_resolved": "10%"}, "Young's modulus": {"bar": "missed, with an error in a change of 20%, against a bar of 13% and 44% for predicting no change", "least_change_taken_as_resolved": "22%"}, "refractive index": {"bar": "missed, with an error in a change of 11%, against a bar of 3.5% and 22% for predicting no change", "least_change_taken_as_resolved": "13%"}, "mean bond length": {"bar": "missed, with an error in a change of 2.7% among films, against a bar of 2% and 22% for predicting no change", "least_change_taken_as_resolved": "4%"}, "mean coordination number": {"bar": "missed, with an error in a change of 13% (15% among films), against a bar of 10% and 69% for predicting no change", "least_change_taken_as_resolved": "17%"}}, "failed": {"Tauc gap, between like materials": "an error in a change of 29%, against a bar of 9% and 24% for predicting no change"}}, "remarks": ["Tauc's line is fitted to the cells' mean r²SCAN spectrum of independent electrons, raised by that much, where α is 100,000 to 400,000 cm⁻¹."], "density_g_per_cm3": {"mean": 4.933, "standard_error": 0.033, "cells": 6}, "youngs_modulus_gpa": {"mean": 17.534, "standard_error": 0.462, "cells": 6}, "refractive_index": {"mean": 3.544, "standard_error": 0.029, "cells": 4}, "static_dielectric_constant": {"mean": 19.459, "standard_error": 1.278, "cells": 2}, "tauc_gap_ev": {"mean": 1.011, "standard_error": 0.031, "cells": 4}, "mean_coordination": {"mean": 2.34, "standard_error": 0.014, "cells": 6}, "mean_bond_length_angstrom": {"mean": 2.543, "standard_error": 0.004, "cells": 6}, "formation_energy_ev_per_atom": {"mean": 0.031, "standard_error": 0.003, "cells": 6}, "reuss_lower_bound_on_youngs_modulus_gpa": 16.204, "neighbours": {"As": {"As": {"number": 0.211, "median_distance_angstrom": 2.512}, "Se": {"number": 2.117, "median_distance_angstrom": 2.429}, "Te": {"number": 0.678, "median_distance_angstrom": 2.663}}, "Se": {"As": {"number": 1.628, "median_distance_angstrom": 2.429}, "Se": {"number": 0.043, "median_distance_angstrom": 2.388}, "Te": {"number": 0.325, "median_distance_angstrom": 2.597}}, "Te": {"As": {"number": 0.656, "median_distance_angstrom": 2.663}, "Se": {"number": 0.409, "median_distance_angstrom": 2.597}, "Te": {"number": 1.065, "median_distance_angstrom": 2.806}}}, "spectrum": {"note": "Near and below the gap it includes the defect states that so fast a quench leaves.", "photon_energy_ev": [0.5, 1.0, 1.5, 2.0, 2.5, 3.0, 3.5, 4.0], "epsilon_2": [0.0, 0.764, 4.0, 8.439, 11.89, 13.156, 12.665, 11.16]}, "notes_on_the_results": {"remarks": ["Cell 1 gave no response to a field. Its Born charges missed their sum rule by over 0.1 e an atom, as a stalled run's can, and it is left out.", "Cell 4 gave no response to a field. Its ε∞ was very uneven or far too large, as a level in the gap can make it, and is left out.", "HSE06's highest filled and lowest empty levels at Γ, which may be a defect's, lie 1.13, 1.13, 1.17, 0.99 eV apart in the cells. It puts the six levels on each side of the gap 0.41 eV further apart, on average, than r²SCAN does.", "The cells' own indices are 3.463, 3.543, 3.589, 3.579, and those cells' mean density is 4.958 g/cm³."]}, "run_times": ["melt and quench on a learned NEP in LAMMPS, and an anneal on PET-MAD-S 1.6, 6 runs (100 atoms): 982 to 1,081 s each on 4 vCPUs (AMD EPYC).", "r²SCAN+rVV10 relaxation in VASP, 6 runs (100 atoms): 755 to 2,080 s each on 16 vCPUs (AMD EPYC, Intel Xeon).", "r²SCAN response to a field in VASP, 4 runs (100 atoms): 1,182 to 10,930 s each on 16 vCPUs (AMD EPYC, Intel Xeon).", "r²SCAN+rVV10 elastic constants in VASP, 6 runs (100 atoms): 550 to 1,545 s each on 16 vCPUs (AMD EPYC, Intel Xeon).", "HSE06 levels in VASP, 4 runs (100 atoms): 155 to 304 s each on 16 vCPUs (AMD EPYC, Intel Xeon).", "r²SCAN optical spectrum in VASP, 4 runs (100 atoms): 439 to 810 s each on 16 vCPUs (AMD EPYC).", "r²SCAN+rVV10 force constants in VASP, 3 runs (100 atoms): 624 to 792 s each on 16 vCPUs (AMD EPYC)."]}